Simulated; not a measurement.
{"property": "formation energy and charge levels of a defect in a 2D semiconductor or insulator", "host": "monolayer MoTe₂ (2H)", "formula": "MoTe2", "defect": "B on a site of Mo", "symbol": "B_Mo", "series": ["Atoms on a site of Mo, in monolayer MoTe₂, with what is put in changing", "Monolayers with B on the site of a cation, with the host changing"], "method": "Plane-wave PAW DFT in our DFT code, on a free-standing monolayer that repeats only in its plane, with no symmetry and no vibrations. r²SCAN+rVV10 made 116 rough relaxations in a cell of 36 sites at one k-point, from different sites, remade bonds, random moves and net spins, and from the lowest neutral shapes among 120 relaxations in a learned potential. The search had no starts from the learned potential PET-MAD. In 3,051 other cases its starts gave a neutral form over 0.1 eV (4% of a typical gap) below the other first starts' in 1.0%, and such a form of another defect in 2.4%. That test covered only neutral states. r²SCAN+rVV10 relaxed the lowest few at each charge in the main cell of 108 sites at Γ, and HSE06, which has no dispersion here, relaxed the lowest few of those, and each charge's shape at the next. r²SCAN+rVV10 also tried HSE06's lowest. rev-vdW-DF2 relaxed only r²SCAN+rVV10's lowest, or failing that HSE06's. Each of these three functionals has its own lattice, which is held. Forces were brought under 0.025 eV/Å. The charges from −2 to +2 were tried. The screened hybrid is a single point on HSE06's structure. It is r²SCAN with a share of exact exchange that follows the sheet's calculated screening, from 5% at short range to 100% at long range. Spin–orbit coupling is only in the values that name it, which are single points with any moment along the normal. Each listed charge's lowest state in the main cell was tested by our DFT code's search for lower electronic states. A charged cell is corrected to a lone defect by our own form of the dielectric-slab correction (after Komsa and others, Phys. Rev. X 4, 031044), with r²SCAN+rVV10's static polarisabilities and the far atoms' potentials. The large cell has 243 sites.", "lab_check_and_known_error": "This kind missed its lab check for levels, sites and ionisation energies, and passed it for the type of doping. The levels were measured by tunnelling in Mo and W dichalcogenides on substrates, while these sheets are free, and are themselves uncertain by 0.1 to 0.35 eV. With spin–orbit shifts added, HSE06's one-electron levels missed 21 measured depths by 0.30 eV on average (14% of the gap, against a mark of 10%), mostly by being shallower, and ordered 87% of clearly different pairs rightly. Its charge transition levels missed 12 by 0.29 eV (15%), the screened hybrid's by 0.27 (14%), and both ordered only 55% rightly. HSE06 had the measured type of doping in 24 of 26 cases, and the site, shape or spin in 10 of 14, some of them measured on thicker crystals, and two hosts' ionisation energies missed by 3% on average. Before doubtful measurements were set aside those were 25 of 29, 10 of 15 and, for three hosts, 6%. No formation energy was checked against a measurement. In r²SCAN+rVV10, and mostly in Mo and W dichalcogenides, a cell about twice as large moved formation energies and levels by 0.02 eV on average (under 1% of the mean energy or gap), though a shallow carrier's can move by 0.2. In that functional VASP repeated 49 formation energies to 0.02 eV on average (0.7% of their mean size), and 99 levels to under 0.01 eV (0.3% of the gap). In 59 cases from across this kind, a search with three times the starts found an HSE06 state that was over 0.1 eV lower (4% of a typical gap) at 10 of 195 charges, by up to 0.85 eV, though at none in a Mo or W dichalcogenide.", "definitions": "A defect counts as named while its guests stay near their sites and no other atom leaves its own by most of a bond. Other defects of the same atoms, such as swaps, weren't searched in full. Charge transition levels are thermodynamic, between the lowest shapes and spins found at each charge, and include the weakly screened energy of charging a sheet in vacuum. Of the band gaps, only the screened hybrid's and G₀W₀'s have that energy too, so a level just beyond another method's edge (a negative depth) can be inside a free sheet's gap. The screened hybrid's depths can be a few tenths of an eV too large, as its gap is mostly wider than G₀W₀'s and lacks spin–orbit coupling. A substrate or a dielectric would narrow the gap, and make donors and acceptors shallower. A carrier spreads over the cell if its mean weight on the outer half of the atoms is over 60% of that on all. A charge that is only such a carrier isn't counted, and a method that doesn't hold a charge has no value for its levels. A defect that is positive at mid-gap acts as a donor, and one that is negative as an acceptor, while a neutral one may still be a deep trap. There two charges are given where a level lies within 0.1 eV, and a neutral defect's spread carrier counts as given up. The screening length is 2π times the in-plane polarisability. One-electron levels are Kohn–Sham eigenvalues above that method's valence band, aligned by the far atoms with no charge correction. They're among the ten bands on either side of the last filled one, less those that spread over the cell. Without spin or spin–orbit coupling each holds two electrons. HSE06's solid reservoirs have r²SCAN+rVV10's cells, which are scaled to its own minimum unless they hold layers, chains or molecules. In a limit that is rich in one of the host's elements, the monolayer sets the other's, and no further compound is considered. A method in which the monolayer is unstable against its elements has no such limits. Heights count from the bent sheet, and nearest atoms are in Å from the defect's middle, with z along the normal. Moments are Hirshfeld's. A small v is a vacancy.", "notes": ["B_Mo(+1) has another spin within 0.05 eV in HSE06, so its spin is undecided.", "B_Mo(+1) has opposed moments in HSE06, which favours them, so it may be a broken-symmetry stand-in for the true spin state. Its largest moment is 0.8 μB there, and 0.6 in r²SCAN+rVV10.", "B_Mo(0) has another spin within 0.05 eV in HSE06, so its spin is undecided.", "B_Mo(0) has opposed moments in HSE06, which favours them, so it may be a broken-symmetry stand-in for the true spin state. Its largest moment is 0.8 μB there, and 0.6 in r²SCAN+rVV10.", "B_Mo(-1) has another spin within 0.05 eV in HSE06, so its spin is undecided.", "B_Mo(-1) has opposed moments in HSE06, which favours them, so it may be a broken-symmetry stand-in for the true spin state. Its largest moment is 0.8 μB there, and 0.0 in r²SCAN+rVV10, where a search found a state only 9 meV lower, probably with moments.", "B_Mo(-2) has opposed moments in HSE06, which favours them, so it may be a broken-symmetry stand-in for the true spin state. Its largest moment is 0.9 μB there, and 0.7 in r²SCAN+rVV10.", "In r²SCAN+rVV10 the level to the charge +2 lies well inside the valence band, and isn't listed.", "In HSE06 the charge +1 is stable over less than 0.15 eV, which is within the method's error.", "In the screened hybrid the charge -2 is stable over less than 0.15 eV, which is within the method's error."], "host_values": {"lattice_constants_Å": {"HSE06": [3.512], "r²SCAN+rVV10": [3.54], "rev-vdW-DF2": [3.538]}, "bonds_in_HSE06_Å": {"Mo–Te": [2.7]}, "band_gap_eV": {"HSE06": 1.57, "screened hybrid": 1.9, "r²SCAN+rVV10": 1.17, "rev-vdW-DF2": 1.11, "r²SCAN+rVV10 with spin–orbit coupling": 1.04, "G₀W₀ from r²SCAN, on HSE06's structure": 1.67}, "valence_band_from_the_vacuum_eV": {"HSE06": -5.22, "screened hybrid": -5.4, "r²SCAN+rVV10": -5.08, "rev-vdW-DF2": -5.08, "r²SCAN+rVV10 with spin–orbit coupling": -4.95}, "static_screening_length_in_r²SCAN+rVV10_Å": 67.6, "carriers_trapped_by_the_perfect_sheet": {"about": "In the same cells and methods, the sheet with no defect was searched for a pair of holes or of electrons that traps itself, from joined atoms and broken bonds, and in HSE06 for a single carrier, from a few distortions. A positive depth means that they are lower trapped than in the band, and a negative one that the state is metastable. No barrier to trapping was calculated, and none of this was checked against a measurement.", "states": [{"carriers": "an electron", "structure_in_HSE06": "No bond is made or broken. The largest moment is 0.78 μB, on Mo.", "transition": "(0/-1)", "below_the_conduction_band_eV": {"HSE06": -0.06, "screened hybrid": 0.02}}, {"carriers": "two electrons", "structure_in_HSE06": "No bond is made or broken. The largest moment is 0.80 μB, on Mo.", "transition": "(0/-2)", "below_the_conduction_band_eV": {"HSE06": -0.33, "screened hybrid": -0.24}}]}, "formation_energy_eV_per_formula_unit": {"HSE06": -1.0, "r²SCAN+rVV10": -0.66, "rev-vdW-DF2": -0.53}}, "formation_energy_when_neutral_eV": {"from α-B and bcc Mo": {"HSE06": 4.13, "r²SCAN+rVV10": 3.93, "rev-vdW-DF2": 3.87, "r²SCAN+rVV10 in the large cell": 3.94}, "on the two limits": "They are lower bounds, since a guest's own compounds with the host's elements may form first, which can raise them by several eV.", "Mo-rich, with B from α-B": {"HSE06": 4.13, "r²SCAN+rVV10": 3.93, "rev-vdW-DF2": 3.87}, "Te-rich, with B from α-B": {"HSE06": 3.13, "r²SCAN+rVV10": 3.27, "rev-vdW-DF2": 3.33}}, "charge_with_the_Fermi_level_at_mid_gap": {"HSE06": "0 or -1", "screened hybrid": "0 or -1", "r²SCAN+rVV10": "0 or -1", "rev-vdW-DF2": "0 or -1"}, "charges_stable_within_the_gap": {"HSE06": [1, 0, -1], "screened hybrid": [1, 0, -1, -2]}, "charge_transition_levels": [{"transition": "(+1/0)", "from_the_vacuum_eV": {"HSE06": -5.08, "screened hybrid": -5.03, "r²SCAN+rVV10": -5.08, "rev-vdW-DF2": -5.14, "r²SCAN+rVV10 with spin–orbit coupling": -5.05, "r²SCAN+rVV10 in the large cell": -5.09}, "above_the_valence_band_eV": {"HSE06": 0.14, "screened hybrid": 0.37, "r²SCAN+rVV10": -0.01, "rev-vdW-DF2": -0.06, "r²SCAN+rVV10 with spin–orbit coupling": -0.1, "r²SCAN+rVV10 in the large cell": -0.01}, "below_the_conduction_band_eV": {"HSE06": 1.43, "screened hybrid": 1.53, "r²SCAN+rVV10": 1.18, "rev-vdW-DF2": 1.17, "r²SCAN+rVV10 with spin–orbit coupling": 1.14, "r²SCAN+rVV10 in the large cell": 1.19}}, {"transition": "(0/-1)", "from_the_vacuum_eV": {"HSE06": -4.53, "screened hybrid": -4.45, "r²SCAN+rVV10": -4.42, "rev-vdW-DF2": -4.51, "r²SCAN+rVV10 with spin–orbit coupling": -4.39, "r²SCAN+rVV10 in the large cell": -4.43}, "above_the_valence_band_eV": {"HSE06": 0.69, "screened hybrid": 0.95, "r²SCAN+rVV10": 0.66, "rev-vdW-DF2": 0.57, "r²SCAN+rVV10 with spin–orbit coupling": 0.55, "r²SCAN+rVV10 in the large cell": 0.64}, "below_the_conduction_band_eV": {"HSE06": 0.88, "screened hybrid": 0.95, "r²SCAN+rVV10": 0.52, "rev-vdW-DF2": 0.54, "r²SCAN+rVV10 with spin–orbit coupling": 0.48, "r²SCAN+rVV10 in the large cell": 0.53}}, {"transition": "(-1/-2)", "from_the_vacuum_eV": {"HSE06": -3.63, "screened hybrid": -3.61, "r²SCAN+rVV10": -3.7, "rev-vdW-DF2": -3.66, "r²SCAN+rVV10 with spin–orbit coupling": -3.68, "r²SCAN+rVV10 in the large cell": -3.73}, "above_the_valence_band_eV": {"HSE06": 1.59, "screened hybrid": 1.79, "r²SCAN+rVV10": 1.38, "rev-vdW-DF2": 1.42, "r²SCAN+rVV10 with spin–orbit coupling": 1.26, "r²SCAN+rVV10 in the large cell": 1.34}, "below_the_conduction_band_eV": {"HSE06": -0.02, "screened hybrid": 0.11, "r²SCAN+rVV10": -0.2, "rev-vdW-DF2": -0.32, "r²SCAN+rVV10 with spin–orbit coupling": -0.23, "r²SCAN+rVV10 in the large cell": -0.17}, "notes_on_the_results": {"caution": ["In HSE06 and the screened hybrid the perfect sheet's own level for trapped electrons is deeper than this one or within 0.2 eV of it, so in this step the defect holds them little better, if at all."]}}], "agreement_of_the_methods": "HSE06, r²SCAN+rVV10 and rev-vdW-DF2 agree on the sign of the formation energy from the elements, and span 0.26 eV, or 6% of the largest. HSE06, screened hybrid, r²SCAN+rVV10 and rev-vdW-DF2 agree on its charge at mid-gap, though a level lies close to there. From the vacuum, the 4 functionals' (+1/0) levels span 0.11 eV, or 7% of HSE06's gap. From the vacuum, the 4 functionals' (0/-1) levels span 0.11 eV, or 7% of HSE06's gap. From the vacuum, the 4 functionals' (-1/-2) levels span 0.09 eV, or 6% of HSE06's gap.", "states": [{"charge": 1, "method": "HSE06", "net_spin_μB": 0, "structure": "One B lies 1.03 Å along the normal and 0.27 Å sideways from a site of Mo, with 4 Te at 2.25 Å. From it, that site's other neighbours are 2 Te at 3.72 Å.", "largest_moments_μB": ["Mo 0.81", "Mo -0.81", "Mo -0.40", "Mo 0.39", "Mo -0.27", "Mo 0.27", "Te 0.25"], "Bader_charges_e": ["B -0.04"], "one_electron_levels_in_the_gap_eV": {"HSE06": ["0.72: up, empty, 58% on Mo, 41% on Te", "0.86: up, empty, 63% on Mo, 36% on Te", "1.43: up, empty, 67% on Mo, 32% on Te", "0.72: down, empty, 58% on Mo, 41% on Te", "0.86: down, empty, 63% on Mo, 36% on Te", "1.43: down, empty, 67% on Mo, 32% on Te"], "r²SCAN+rVV10 with spin–orbit coupling": ["0.27 (×2): empty", "0.40 (×2): empty", "0.95 (×2): empty"]}, "charge_correction_eV": 0.64, "nearest_atoms": ["B 0.00 0.00 -1.05", "Te 0.00 1.05 0.95", "Te 0.00 1.96 -2.13", "Te 1.78 -1.24 -1.67", "Te -1.78 -1.24 -1.67", "Te 1.96 -1.31 1.83", "Te -1.96 -1.31 1.83", "Mo 1.83 2.84 -0.20", "Mo -1.83 2.84 -0.20", "Mo 1.85 -3.34 0.12", "Mo -1.85 -3.34 0.12", "Mo -3.69 -0.23 0.01", "Mo 3.69 -0.23 0.00", "Te -3.60 1.73 -1.88", "Te 3.60 1.73 -1.88"], "next_states_found": [{"higher_by_eV": {"HSE06": 0.02}, "net_spin_μB": 2, "structure": "One B lies 1.03 Å along the normal and 0.27 Å sideways from a site of Mo, with 4 Te at 2.25 (×2) and 2.26 (×2) Å. From it, that site's other neighbours are 2 Te at 3.73 Å. Its moments are opposed (a broken-symmetry state), so this isn't a true gap between multiplets."}, {"higher_by_eV": {"HSE06": 0.1}, "net_spin_μB": 4, "structure": "One B lies 0.90 Å along the normal and 0.34 Å sideways from a site of Mo, with 4 Te at 2.24, 2.26 (×2) and 2.28 Å. From it, that site's other neighbours are 2 Te at 3.67 Å. The sheet bends by 0.2 Å across the cell."}]}, {"charge": 0, "method": "HSE06", "net_spin_μB": 1, "structure": "One Te lies 0.82 Å inwards and 0.71 Å sideways from a site of Te, with 1 B at 2.24 Å, 2 Mo at 2.79 Å and 3 Te at 3.17, 3.19 and 3.22 Å. One B lies 1.04 Å along the normal and 0.26 Å sideways from a site of Mo, with 4 Te at 2.25 Å. From it, that site's other neighbours are 2 Te at 3.73 Å. Those two sites are 2.71 Å apart.", "largest_moments_μB": ["Mo 0.77", "Mo 0.76", "Mo -0.56", "Mo -0.55", "Te 0.28", "Mo 0.26", "Mo 0.15"], "Bader_charges_e": ["Te -0.14", "B -0.03"], "one_electron_levels_in_the_gap_eV": {"HSE06": ["0.04: up, filled, 69% on Mo, 31% on Te", "0.83: up, empty, 64% on Mo, 36% on Te", "1.43: up, empty, 66% on Mo, 33% on Te", "0.06: down, filled, 65% on Te, 33% on Mo", "0.13: down, filled, 68% on Mo, 31% on Te", "0.89: down, empty, 69% on Mo, 29% on Te", "0.96: down, empty, 54% on Te, 45% on Mo"], "r²SCAN+rVV10 with spin–orbit coupling": ["0.08: filled", "0.39: empty", "0.44: empty", "0.54: empty"]}, "nearest_atoms": ["Te 0.02 0.53 0.92", "B -0.02 -0.53 -1.06", "Te -0.01 1.44 -2.14", "Te 1.77 -1.76 -1.67", "Te -1.79 -1.77 -1.68", "Mo 1.79 2.35 -0.20", "Mo -1.82 2.32 -0.19", "Te 1.95 -1.82 1.83", "Te -1.96 -1.84 1.83", "Te -1.73 4.21 1.71", "Te 1.72 4.23 1.70", "Te 3.46 1.28 1.69", "Te -3.49 1.27 1.72", "Mo 1.83 -3.87 0.11", "Mo -1.85 -3.87 0.11", "Mo -3.69 -0.77 0.01", "Mo 3.70 -0.82 0.01", "Te -3.59 1.20 -1.87", "Te 3.57 1.19 -1.85"], "next_states_found": [{"higher_by_eV": {"HSE06": 0.05}, "net_spin_μB": 3, "structure": "One B lies 0.99 Å along the normal and 0.32 Å sideways from a site of Mo, with 4 Te at 2.24 and 2.26 (×3) Å. From it, that site's other neighbours are 2 Te at 3.72 Å."}, {"higher_by_eV": {"HSE06": 0.17}, "net_spin_μB": 1, "structure": "One B lies 0.39 Å from the sheet's middle plane, in a hollow, with 3 Te at 2.24 (×2) and 2.28 Å and 2 Mo at 2.31 and 2.60 Å. A site of Mo is empty, and around it Te–Te is 3.32, 3.37 (×3), 3.43, 3.47, 3.50, 3.73 and 3.81 Å, against 3.51 and 3.57 Å in the perfect sheet. Its moments are opposed (a broken-symmetry state), so this isn't a true gap between multiplets."}]}, {"charge": -1, "method": "HSE06", "net_spin_μB": 0, "structure": "One B lies 1.03 Å along the normal and 0.27 Å sideways from a site of Mo, with 4 Te at 2.25 Å. From it, that site's other neighbours are 2 Te at 3.71 Å.", "largest_moments_μB": ["Mo 0.83", "Mo -0.82", "Mo -0.60", "Mo 0.60", "Mo -0.51", "Mo 0.51", "Te -0.27"], "Bader_charges_e": ["B -0.03"], "one_electron_levels_in_the_gap_eV": {"HSE06": ["0.01: up, filled, 51% on Mo, 48% on Te", "0.06: up, filled, 53% on Mo, 46% on Te", "0.15: up, filled, 70% on Mo, 30% on Te", "1.04: up, empty, 50% on Te, 49% on Mo", "0.02: down, filled, 50% on Te, 49% on Mo", "0.06: down, filled, 54% on Mo, 45% on Te", "0.15: down, filled, 70% on Mo, 30% on Te", "1.04: down, empty, 50% on Te, 49% on Mo"], "r²SCAN+rVV10 with spin–orbit coupling": ["0.08 (×2): filled", "0.19 (×2): filled", "0.62 (×2): empty"]}, "charge_correction_eV": 0.65, "nearest_atoms": ["B 0.00 0.00 -1.05", "Te 0.00 1.08 0.91", "Te 0.00 1.97 -2.15", "Te 1.77 -1.24 -1.67", "Te -1.77 -1.24 -1.67", "Te 1.94 -1.31 1.82", "Te -1.94 -1.31 1.82", "Mo 1.79 2.89 -0.20", "Mo -1.79 2.89 -0.20", "Mo -1.84 -3.35 0.10", "Mo 1.85 -3.35 0.10", "Mo 3.70 -0.31 0.02", "Mo -3.70 -0.31 0.02", "Te -3.57 1.71 -1.84", "Te 3.58 1.71 -1.84"], "next_states_found": [{"higher_by_eV": {"HSE06": 0.03}, "net_spin_μB": 2, "structure": "One B lies 1.02 Å along the normal and 0.29 Å sideways from a site of Mo, with 4 Te at 2.25 Å. From it, that site's other neighbours are 2 Te at 3.71 Å. Its moments are opposed (a broken-symmetry state), so this isn't a true gap between multiplets."}, {"higher_by_eV": {"HSE06": 0.19}, "net_spin_μB": 0, "structure": "One Te lies 0.90 Å inwards and 0.85 Å sideways from a site of Te, with 1 B at 2.22 Å, 2 Mo at 2.78 Å and 3 Te at 3.09 (×2) and 3.13 Å. One B lies 1.10 Å along the normal and 0.16 Å sideways from a site of Mo, with 4 Te at 2.23 (×3) and 2.25 Å. From it, that site's other neighbours are 2 Te at 3.71 Å. Those two sites are 2.71 Å apart."}]}, {"charge": -2, "method": "HSE06", "net_spin_μB": 1, "structure": "One B lies 1.00 Å along the normal and 0.27 Å sideways from a site of Mo, with 4 Te at 2.25 Å. From it, that site's other neighbours are 2 Te at 3.67 and 3.74 Å.", "largest_moments_μB": ["Mo 0.88", "Mo 0.86", "Mo -0.71", "Mo -0.68", "Mo 0.62", "Mo -0.27", "Te 0.22"], "Bader_charges_e": ["B -0.01"], "one_electron_levels_in_the_gap_eV": {"HSE06": ["0.06: up, filled, 57% on Mo, 42% on Te", "0.09: up, filled, 61% on Mo, 38% on Te", "0.15: up, filled, 51% on Mo, 48% on Te", "0.52: up, filled, 52% on Mo, 47% on Te", "0.00: down, filled, 62% on Mo, 37% on Te", "0.19: down, filled, 51% on Te, 47% on Mo", "0.22: down, filled, 68% on Mo, 31% on Te", "0.52: down, filled, 53% on Te, 46% on Mo", "1.17: down, empty, 50% on Te, 49% on Mo"], "r²SCAN+rVV10 with spin–orbit coupling": ["0.04: filled", "0.12 (×2): filled", "0.19 (×2): filled", "0.38: filled", "0.41: filled", "0.78: empty"]}, "charge_correction_eV": 2.61, "nearest_atoms": ["B 0.00 0.00 -1.02", "Te -0.01 1.07 0.95", "Te 1.76 -1.24 -1.64", "Te 0.00 1.95 -2.13", "Te -1.77 -1.24 -1.65", "Te -1.93 -1.31 1.82", "Te 1.96 -1.32 1.88", "Mo 1.77 2.88 -0.19", "Mo -1.79 2.88 -0.20", "Mo -1.84 -3.35 0.10", "Mo 1.84 -3.37 0.10", "Mo 3.71 -0.31 0.02", "Mo -3.72 -0.31 0.02", "Te 3.56 1.71 -1.83", "Te -3.57 1.71 -1.84"], "next_states_found": [{"higher_by_eV": {"HSE06": 0.08}, "net_spin_μB": 1, "structure": "One B lies 0.99 Å along the normal and 0.30 Å sideways from a site of Mo, with 4 Te at 2.25 Å. From it, that site's other neighbours are 2 Te at 3.67 and 3.75 Å. Its moments are opposed (a broken-symmetry state), so this isn't a true gap between multiplets."}, {"higher_by_eV": {"HSE06": 0.2}, "net_spin_μB": 3, "structure": "One B lies 1.00 Å along the normal and 0.30 Å sideways from a site of Mo, with 4 Te at 2.25 Å. From it, that site's other neighbours are 2 Te at 3.67 and 3.77 Å. The sheet bends by 0.1 Å across the cell. Its moments are opposed (a broken-symmetry state), so this isn't a true gap between multiplets."}]}], "lowest_neutral_shapes_of_the_search": [{"method": "r²SCAN+rVV10, roughly, in the small cell", "above_the_lowest_eV": 0.0, "net_spin_μB": 1, "structure": "One Te lies 0.81 Å inwards and 0.75 Å sideways from a site of Te, with 1 B at 2.25 Å, 2 Mo at 2.79 Å and 3 Te at 3.17 and 3.21 (×2) Å. One B lies 1.04 Å along the normal and 0.27 Å sideways from a site of Mo, with 4 Te at 2.25 (×3) and 2.28 Å. From it, that site's other neighbours are 2 Te at 3.74 Å. Those two sites are 2.71 Å apart."}, {"method": "r²SCAN+rVV10, roughly, in the small cell", "above_the_lowest_eV": 0.2, "net_spin_μB": 3, "structure": "One B lies 0.32 Å from the sheet's middle plane, in a hollow, with 3 Te at 2.25 (×2) and 2.30 Å and 2 Mo at 2.30 and 2.58 Å. A site of Mo is empty, and around it Te–Te is 3.32, 3.39, 3.41, 3.46 (×3), 3.50, 3.70 and 3.75 Å, against 3.54 and 3.59 Å in the perfect sheet."}, {"method": "r²SCAN+rVV10, roughly, in the small cell", "above_the_lowest_eV": 0.44, "net_spin_μB": 1, "structure": "One B lies 1.55 Å along the normal from a site of Mo, with 3 Te at 2.15 (×2) and 2.19 Å. From it, that site's other neighbours are 3 Te at 3.74 (×2) and 3.90 Å. Of the host's atoms, these have drawn together: Te–Te from 3.54 to 3.17 Å."}], "run_times": ["r²SCAN+rVV10 single point in our DFT code (36 atoms): 14 s on 4 vCPUs (AMD EPYC).", "r²SCAN+rVV10 rough relaxations of the search, up to eight in turn, in our DFT code, 26 runs (36 atoms): 87 to 2,814 s each on 4 vCPUs (AMD EPYC 9755).", "relaxations with a learned potential, and not DFT (36 atoms): 2 s on one shared H100.", "r²SCAN+rVV10 single point in our DFT code, 6 runs (108 atoms): 43 to 335 s each on 16 vCPUs (AMD EPYC, AMD EPYC 9755).", "r²SCAN+rVV10 relaxation in our DFT code, 23 runs (108 atoms): 200 to 605 s each on 16 vCPUs (AMD EPYC 9755, Intel Xeon 6975P-C).", "HSE06 single point in our DFT code (108 atoms): 14 s on one H100.", "HSE06 relaxation in our DFT code, 18 runs (108 atoms): 14 to 55 s each on one H100.", "HSE06 search for a lower electronic state in our DFT code, 4 runs (108 atoms): 53 to 80 s each on one H100.", "r²SCAN+rVV10 search for a lower electronic state in our DFT code, 5 runs (108 atoms): 702 to 4,037 s each on 16 vCPUs (AMD EPYC 9755, Intel Xeon 6975P-C).", "screened hybrid single point in our DFT code (108 atoms): 31 s on one H200.", "screened hybrid single point with a search for a lower electronic state in our DFT code, 4 runs (108 atoms): 166 to 181 s each on one H100.", "rev-vdW-DF2 single point in our DFT code (108 atoms): 26 s on 16 vCPUs (AMD EPYC).", "rev-vdW-DF2 relaxation with a search for a lower electronic state in our DFT code, 4 runs (108 atoms): 148 to 538 s each on 16 vCPUs (AMD EPYC 9755).", "r²SCAN+rVV10 spin–orbit single point in our DFT code (108 atoms): 15 s on one H200.", "r²SCAN+rVV10 spin–orbit single point with a search for a lower electronic state in our DFT code, 4 runs (108 atoms): 31 to 68 s each on one H100.", "r²SCAN+rVV10 single point in our DFT code (243 atoms): 141 s on 32 vCPUs (AMD EPYC).", "r²SCAN+rVV10 relaxation in our DFT code, 4 runs (243 atoms): 20 to 49 s each on one H100."]}